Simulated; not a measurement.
{"formula": "TiPd12Au3", "space_group": "P4/mmm", "property": "plasma frequency and Fermi velocity", "method": {"name": "r²SCAN", "program": "The DFT code and BoltzTraP2 26.3.1", "known_error": "In our tests on 28 metals, its plasma frequencies missed the measured ones by 13% in the median and were mostly too high, most of all in the magnets Fe and FeSn, at 1.7 and 2.6 times the measured."}, "notes": ["The sums over the Fermi surface are at 300 K, without spin–orbit coupling. The plasma frequency is Drude's, unscreened. All electrons are taken to have one mean free path λ, which isn't calculated. Correlations that make electrons heavier are left out.", "These are the figures of the magnetic order that is given, and can change much with that order."], "caution": "Some of these results are doubtful; see the notes after them.", "values": {"plasma_frequency_eV": 4.2, "rms_fermi_velocity_1e5_m_per_s": 3.31, "resistivity_times_mean_free_path_1e-16_ohm_m2": 11.6, "lowest_plasma_frequency_eV": 3.75, "highest_plasma_frequency_eV": 4.41, "resistivity_times_mean_free_path_along_best_axis_1e-16_ohm_m2": 10.8, "resistivity_times_mean_free_path_along_worst_axis_1e-16_ohm_m2": 13.5, "spin_polarisation_of_current_percent": 5}, "structure": {"cell": {"a": 3.943, "c": 15.802}, "sites": [["Ti", "1a", 0, 0, 0], ["Pd", "1c", 0.5, 0.5, 0], ["Pd", "1d", 0.5, 0.5, 0.5], ["Pd", "2h", 0.5, 0.5, 0.2462], ["Pd", "4i", 0, 0.5, 0.1179], ["Pd", "4i", 0, 0.5, 0.374], ["Au", "1b", 0, 0, 0.5], ["Au", "2g", 0, 0, 0.2473]], "relaxed_in": "r²SCAN", "starting_structure": "a calculated one from the Alexandria database"}, "ground_state": {"method": "r²SCAN", "program": "dft", "energy_above_hull_meV_per_atom": 15, "magnetic_order": "ferromagnetic", "kind_of_order_is_decided_in_this_method": false}, "notes_on_the_results": {"notes": ["The plasma frequency is 4.41 eV in the ab plane and 3.75 along c, with a root mean square of 4.20.", "The resistivity times λ is 10.8 × 10⁻¹⁶ Ω m² in the ab plane and 13.5 along c, with a harmonic mean of 11.6.", "The mean plasma frequency is 3.05 eV for the majority spin and 2.89 eV for the minority spin, which add in squares. In these sums the two spins have 0.41 and 0.53 states per eV and atom, with root-mean-square velocities of 3.63 and 3.05 × 10⁵ m/s. With one relaxation time, the current's spin polarisation is 5%, in favour of the majority spin.", "A check of the slopes at some points suggests that the interpolation makes the plasma frequency about 4% too low.", "The remaining notes are on the crystal's structure and ground state.", "The magnetic order is undecided, since the lowest states are too close to rank with confidence. DFT often gives a metal weak moments that the real one lacks, so this one's may not be real."]}, "run_times": {"this_property": ["r²SCAN single point with band energies, 73 runs (16 atoms, 1,152 k-points, spin-polarised): from 35 s (bands at 44 k-points) to 4.6 min (bands at 268 k-points) on 16 vCPUs, summing to 2.5 h.", "BoltzTraP2, band interpolation and Boltzmann transport, 5 runs (16 atoms): from 5 s (31 bands, 44 irreducible k-points) to 24 s (32 bands, 1,356 irreducible k-points) on 4 vCPUs (AMD EPYC), summing to 55 s.", "BoltzTraP2, band interpolation and Boltzmann transport, 2 runs (16 atoms, 32 bands): 98 s (3,750 irreducible k-points) and 9.0 min (10,008 irreducible k-points) on 32 vCPUs (AMD EPYC).", "Together these used 45 vCPU-hours."]}}